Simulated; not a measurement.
{"formula": "CdAsP", "space_group": "I2_12_12_1", "property": "point defect", "of": {"defect": "N on P's site"}, "method": {"name": "r²SCAN supercell at one k-point, searched from several starting structures in PBEsol, corrected for its size, and set against HSE06's band edges", "program": "VASP 6.6.1, with our DFT code for the band edges and the permittivity, and pydefect 0.10.1 for the correction"}, "notes": ["Charges from +2 to −2 were calculated, in a supercell of 48 atoms whose images lie 11.2 Å apart. There, at one mean-value k-point, away from Γ, VASP relaxed 19 defect structures with PBEsol, and then, with r²SCAN, the best at each charge that the defect held. A relaxation stops, often at its first step in the second functional, once it is predicted to gain under 4 meV more in the first or 8 meV in the second, and that gain is counted. One that runs out of steps may have up to 50 meV left. The size correction (after Kumagai and Oba) uses a static permittivity of 13.0 to 17.0 by axis.", "N₂ is taken as no richer than at 1000 K and 1 bar, and all else is at 0 K."], "caution": "Some of these results are doubtful; see the notes after them.", "values": {"host_band_gap_eV": 1.15, "stable_charges": [0], "transition_levels": [], "formation_energy_with_fermi_level_at_valence_band_top_eV": {"+2": 2.5, "+1": 3.31, "0": 2.33, "-1": 4.14}, "formation_energy_with_fermi_level_in_mid_gap_eV": 2.33, "growth_for_these_energies": {"favours_the_defect": "most", "chemical_potentials_from_elements_at_0_K_eV": {"N": -1.03, "P": -0.19}, "in_equilibrium_with": ["the phases into which the crystal would decompose, in its place", "N₂ gas at 1000 K and 1 bar", "solid CdAs₂ from the Materials Project", "solid CdP₂ from the Materials Project", "solid Cd₃As₂ from the Materials Project"]}}, "structure": {"cell": {"a": 4.594, "b": 7.627, "c": 8.175}, "sites": [["Cd", "4a", 0.1351, 0, 0.25], ["As", "4b", 0.25, 0.5579, 0], ["P", "4c", 0, 0.25, 0.6711]], "relaxed_in": "r²SCAN", "starting_structure": "a calculated one from the Materials Project"}, "ground_state": {"method": "r²SCAN", "program": "our DFT code", "energy_above_hull_meV_per_atom": 30, "magnetic_order": "none"}, "notes_on_the_results": {"notes": ["Aligned by the mean electrostatic potential, HSE06's valence-band top lies 0.20 eV below r²SCAN's, and its conduction-band bottom 0.12 eV above r²SCAN's, whose gap is 0.83 eV with the supercell's settings. Unless it is said below, a deep level stays put while those edges move, so its depth changes by that edge's shift.", "The defect is neutral at every Fermi level, with no level in the gap. No positive state was found to be stable in the gap (though the crossing (+2/0) lies only 0.09 eV inside the valence band).", "At a charge of 0, it has 2 As at 1.92 Å and 2 Cd at 2.46 Å, where P had 2 As at 2.33 Å and 2 Cd at 2.62 Å, and lies 0.3 Å off the site.", "At a charge of +2 it or the atoms near it can rearrange, but the best such structure that was found misses being stable by 0.17 eV where it comes nearest: it has 1 P at 1.75 Å, 2 As at 1.99 Å and 1 Cd at 2.53 Å, where P had 2 As at 2.33 Å and 2 Cd at 2.62 Å (of which 1 Cd is now 4.00 Å away), and lies 1.2 Å off the site, and one P atom has moved 0.9 Å towards the defect's site.", "These energies put the crystal 30 meV per atom above its competing phases of other formulas, which is within the functional's error, so it is taken as level with them, which narrows the chemical potentials' range or fixes them.", "With the Fermi level at the valence-band top, the formation energy is 6.05 eV at a charge of −2. By these runs that charge is never stable, and in a larger cell the defect may not keep it.", "At a charge of −1, where it isn't stable, the last carriers may be the band's own, which only so small a cell holds near the defect. An electron that might trap itself beside it wasn't sought. Only the nearest neighbours are listed, so longer bonds may be left out.", "The remaining notes are on the crystal's structure and ground state.", "At its size, the gap in r²SCAN is typically 20 to 40% too narrow, by our tests, and can be under half the real one."], "on_the_method": {"known_error": "This sort of defect wasn't checked systematically, but donors' levels deeper than 0.1 eV were 0.4 eV from measured ones on average, and anion vacancies' 0.6 eV; formation energies were 0.5 eV off for Schottky and Frenkel pairs, nearly all in halides, and a like calculation of neutral oxygen vacancies was 0.8 eV off."}}, "run_times": {"this_property": ["Our DFT code, r²SCAN single point (6 atoms, 75 k-points): 4 s on 4 vCPUs (AMD EPYC 9R45).", "Our DFT code, HSE06 single point with band energies (6 atoms, 144 k-points, bands at 2 k-points): 67 s on 16 vCPUs (Intel Xeon).", "Our DFT code, r²SCAN single point with band energies (6 atoms, 144 k-points, bands at 4 k-points): 5 s on 4 vCPUs (AMD EPYC).", "Our DFT code, r²SCAN DFPT Γ-point phonons, permittivity and Born charges with their ground state (6 atoms, 160 k-points, 640-point k-mesh for the density and further k-points of its own for the field's response): 50 s on 16 vCPUs (AMD EPYC).", "pydefect, finite-size charge corrections, 18 runs: 2 to 3 s each on 4 vCPUs (AMD EPYC), summing to 47 s.", "Its runs, timed or not, include those on the perfect crystal, and any on an element, but not those behind its hull of competing phases."]}}